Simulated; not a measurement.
{"material": "amorphous La₀.₉Be₀.₁O₁.₄₅ on 4H-SiC", "family": "amorphous insulators on GaN and silicon carbide", "design": {"channel": "4H-SiC", "host": "La", "guest": "Be", "share": 0.1, "nitrogen": 0}, "what": "one cell of amorphous La₀.₉Be₀.₁O₁.₄₅", "formula": "Be4La34O55", "method": "Quenched from the melt with the learned potential PET-MAD, which also gave the vibrations, and relaxed with its cell in r²SCAN (our DFT code). The gap with vibrations is from one snapshot, so its difference from the gap at rest is noisy. A gap is at Γ. It passes over one filled level for every 20 anions, and up to as many empty ones that are spread over fewer than ten atoms. The optical permittivity is from r²SCAN in VASP.", "check_against_measurements": {"summary": "Barriers for holes were compared with 18 photoemission values from three groups, mostly of simple oxides on GaN. A change of insulator within one group's values was 0.63 eV off, against 1.03 eV for predicting no change, but among the metal oxides alone it was hardly better than predicting no change. Barriers for electrons failed the same check (1.6 eV off, no better than no change), and oxynitrides, the interface's own dipole and the other properties are unchecked.", "properties": {"barrier for holes": {"bar": "missed, with an error in a change of 0.63 eV, where 0.5 was allowed and predicting no change gives 1.03", "least_change_taken_as_resolved": "0.65 eV"}}, "failed": {"barrier for electrons": "an error in a change of 1.63 eV, against a bar of 0.50 and 1.60 for predicting no change"}}, "known_limit": "Against 12 measured cases on GaN and SiC, ten of this method's conduction edges were within about 0.8 eV, as often high as low. MgO's was about 3 eV too low, and that of an oxide of Al and Ti 1.5 eV too high. So a change in the barrier for electrons between insulators was no better than predicting none.", "caveats": ["By our own rule, a cell is partly crystallised if its cations' strongest Bragg peak is over half a perfect crystal's. Glassy ones have 0.15 to 0.4 of it, and some lie between.", "The hybrid's gaps of these glasses can miss those of real films by about 2 eV either way. Silica's is 9.9 eV against a measured 8.9 (Afanas'ev and Stesmans, 2000), and MgO's barriers on GaN are 2.3 eV for holes and 0.1 for electrons, against a measured 1.2 and 2.8 (Supardan and colleagues, 2019)."], "quench_ps": 13.8, "partly_crystallised": false, "density_g_cm3": 5.969, "optical_permittivity_zz": 4.091, "gap_ev": {"r2scan": 3.712, "hse06": 4.734, "dielectric_dependent_pbe0": 5.422, "dielectric_dependent_pbe0_with_vibrations": 5.241}, "cations": {"Be": {"anions_around": 3.25, "median_bond_angstrom": 1.55}, "La": {"anions_around": 6.5, "median_bond_angstrom": 2.454}}, "largest_force_left_ev_angstrom": 0.039, "structure_from_learned_potential": {"lattice_angstrom": [[11.666, 0.0, 0.0], [0.0, 11.666, 0.0], [0.0, 0.0, 11.666]], "sites_fractional": [["O", 0.9765, 0.0301, 0.3674], ["O", 0.9695, 0.0752, 0.0879], ["La", 0.566, 0.0742, 0.2024], ["La", 0.8862, 0.1698, 0.2462], ["O", 0.3633, 0.5562, 0.7449], ["La", 0.5257, 0.441, 0.2553], ["La", 0.5243, 0.9008, 0.9337], ["La", 0.2286, 0.834, 0.0436], ["O", 0.4801, 0.5118, 0.5629], ["O", 0.8791, 0.3097, 0.407], ["O", 0.9305, 0.0677, 0.8194], ["O", 0.6875, 0.8259, 0.5083], ["O", 0.0699, 0.4484, 0.9373], ["La", 0.4269, 0.5925, 0.951], ["La", 0.965, 0.6682, 0.5964], ["O", 0.2514, 0.0233, 0.9984], ["O", 0.1976, 0.9565, 0.6836], ["O", 0.6818, 0.9382, 0.106], ["O", 0.1742, 0.2519, 0.0616], ["La", 0.8511, 0.9293, 0.001], ["La", 0.6735, 0.7216, 0.166], ["O", 0.8956, 0.7394, 0.7947], ["O", 0.3974, 0.3605, 0.3806], ["La", 0.6432, 0.63, 0.4817], ["O", 0.8086, 0.2679, 0.8748], ["O", 0.3606, 0.1329, 0.1776], ["O", 0.2376, 0.5485, 0.283], ["La", 0.9974, 0.2336, 0.9549], ["O", 0.7094, 0.9222, 0.8476], ["O", 0.3409, 0.6862, 0.1269], ["Be", 0.3699, 0.0407, 0.0657], ["O", 0.7179, 0.1168, 0.3394], ["O", 0.0458, 0.8106, 0.9741], ["O", 0.1979, 0.105, 0.4287], ["O", 0.6719, 0.4343, 0.3895], ["La", 0.3118, 0.7775, 0.704], ["La", 0.1281, 0.4157, 0.158], ["O", 0.4252, 0.9229, 0.1192], ["O", 0.5907, 0.7025, 0.9713], ["O", 0.9993, 0.5714, 0.166], ["La", 0.9963, 0.7446, 0.2523], ["La", 0.033, 0.8886, 0.7794], ["O", 0.5276, 0.707, 0.6703], ["O", 0.354, 0.7732, 0.899], ["La", 0.1625, 0.0961, 0.2007], ["La", 0.9573, 0.6205, 0.9601], ["La", 0.3737, 0.1734, 0.4325], ["O", 0.5718, 0.2809, 0.14], ["O", 0.1843, 0.8796, 0.2507], ["La", 0.7014, 0.3806, 0.0036], ["Be", 0.3116, 0.5728, 0.1796], ["La", 0.7271, 0.1134, 0.7663], ["O", 0.8802, 0.3324, 0.1201], ["La", 0.8225, 0.9724, 0.4873], ["La", 0.4729, 0.3549, 0.7119], ["La", 0.7069, 0.2566, 0.4859], ["O", 0.8122, 0.6672, 0.3256], ["O", 0.67, 0.0631, 0.5857], ["La", 0.3825, 0.8162, 0.2979], ["O", 0.5248, 0.6593, 0.3108], ["La", 0.1392, 0.9127, 0.4754], ["La", 0.1635, 0.4241, 0.7575], ["La", 0.3141, 0.0907, 0.7807], ["La", 0.7064, 0.7015, 0.7915], ["Be", 0.9632, 0.1564, 0.7225], ["La", 0.0567, 0.2461, 0.4896], ["La", 0.8347, 0.411, 0.7247], ["O", 0.4459, 0.946, 0.7488], ["O", 0.8497, 0.7529, 0.0876], ["O", 0.5205, 0.4091, 0.9061], ["O", 0.061, 0.725, 0.4297], ["La", 0.3819, 0.2779, 0.021], ["O", 0.7904, 0.5294, 0.8819], ["O", 0.2077, 0.3643, 0.5534], ["La", 0.2969, 0.5064, 0.4638], ["O", 0.7695, 0.5829, 0.6337], ["O", 0.464, 0.0951, 0.9698], ["O", 0.0808, 0.2686, 0.287], ["O", 0.4749, 0.9954, 0.3734], ["Be", 0.4617, 0.5944, 0.6623], ["O", 0.4206, 0.1731, 0.6231], ["O", 0.1276, 0.7114, 0.7081], ["O", 0.6647, 0.3027, 0.6777], ["O", 0.0037, 0.4825, 0.6565], ["La", 0.5261, 0.9251, 0.5637], ["O", 0.0535, 0.2476, 0.7497], ["O", 0.3337, 0.8136, 0.4962], ["La", 0.8424, 0.473, 0.2772], ["O", 0.9674, 0.886, 0.5902], ["O", 0.3164, 0.291, 0.8243], ["O", 0.8846, 0.1665, 0.616], ["O", 0.6892, 0.5189, 0.1513], ["O", 0.3504, 0.4648, 0.1087]]}, "structure_after_r2scan": {"lattice_angstrom": [[11.766, 0.147, -0.264], [0.147, 11.198, 0.074], [-0.264, 0.074, 11.914]], "sites_fractional": [["O", 0.9694, 0.957, 0.3383], ["O", 0.9718, 0.0774, 0.0783], ["La", 0.5692, 0.0844, 0.2109], ["La", 0.9027, 0.1625, 0.2504], ["O", 0.378, 0.5624, 0.7523], ["La", 0.5153, 0.4504, 0.2541], ["La", 0.5102, 0.9261, 0.9206], ["La", 0.2574, 0.8097, 0.0611], ["O", 0.482, 0.509, 0.5745], ["O", 0.8886, 0.3147, 0.3913], ["O", 0.9481, 0.0557, 0.8012], ["O", 0.6115, 0.8285, 0.4116], ["O", 0.0115, 0.4418, 0.8772], ["La", 0.4586, 0.5878, 0.9461], ["La", 0.9632, 0.6405, 0.5482], ["O", 0.2621, 0.0099, 0.02], ["O", 0.1744, 0.9312, 0.6826], ["O", 0.6929, 0.9497, 0.1156], ["O", 0.1628, 0.2729, 0.0569], ["La", 0.8535, 0.9166, 0.0152], ["La", 0.6467, 0.7462, 0.1554], ["O", 0.8871, 0.7634, 0.8736], ["O", 0.3331, 0.3988, 0.3332], ["La", 0.6315, 0.6261, 0.4903], ["O", 0.8103, 0.2582, 0.8806], ["O", 0.3511, 0.1429, 0.1848], ["O", 0.2331, 0.6289, 0.224], ["La", 0.0043, 0.2326, 0.9396], ["O", 0.6967, 0.9375, 0.8499], ["O", 0.4313, 0.6713, 0.1337], ["Be", 0.3773, 0.0393, 0.0897], ["O", 0.7401, 0.1052, 0.339], ["O", 0.0658, 0.7743, 0.0456], ["O", 0.1894, 0.1119, 0.5137], ["O", 0.6641, 0.4343, 0.3932], ["La", 0.3126, 0.7776, 0.7091], ["La", 0.1642, 0.4125, 0.1972], ["O", 0.4428, 0.9191, 0.1411], ["O", 0.5994, 0.73, 0.964], ["O", 0.003, 0.5424, 0.1909], ["La", 0.0399, 0.7415, 0.2465], ["La", 0.0202, 0.853, 0.7625], ["O", 0.533, 0.7143, 0.6735], ["O", 0.3557, 0.7698, 0.9026], ["La", 0.1606, 0.0804, 0.1741], ["La", 0.9401, 0.6003, 0.9941], ["La", 0.3282, 0.201, 0.4067], ["O", 0.5704, 0.2847, 0.1519], ["O", 0.2073, 0.8918, 0.2653], ["La", 0.6978, 0.3637, 0.0129], ["Be", 0.3336, 0.5899, 0.1579], ["La", 0.7513, 0.1058, 0.7516], ["O", 0.8614, 0.3288, 0.1335], ["La", 0.7991, 0.9131, 0.4347], ["La", 0.4749, 0.3478, 0.7047], ["La", 0.7278, 0.2479, 0.4862], ["O", 0.8309, 0.6692, 0.3907], ["O", 0.6969, 0.0312, 0.5717], ["La", 0.4027, 0.8258, 0.3208], ["O", 0.4662, 0.6241, 0.365], ["La", 0.1329, 0.9115, 0.4757], ["La", 0.1629, 0.4539, 0.7445], ["La", 0.2685, 0.115, 0.7062], ["La", 0.7088, 0.7184, 0.7976], ["Be", 0.9824, 0.1486, 0.7104], ["La", 0.0537, 0.2833, 0.5138], ["La", 0.8359, 0.42, 0.7403], ["O", 0.4198, 0.9627, 0.7402], ["O", 0.8401, 0.7397, 0.1225], ["O", 0.521, 0.3893, 0.9054], ["O", 0.1136, 0.6877, 0.4321], ["La", 0.3701, 0.2764, 0.0044], ["O", 0.7681, 0.533, 0.8924], ["O", 0.221, 0.4008, 0.5567], ["La", 0.2963, 0.5601, 0.4506], ["O", 0.78, 0.6068, 0.6439], ["O", 0.4741, 0.0997, 0.0091], ["O", 0.1183, 0.2389, 0.3063], ["O", 0.4568, 0.0389, 0.3821], ["Be", 0.4692, 0.5971, 0.6687], ["O", 0.4248, 0.1781, 0.5899], ["O", 0.1229, 0.6708, 0.712], ["O", 0.6711, 0.2989, 0.6704], ["O", 0.992, 0.4486, 0.6228], ["La", 0.5107, 0.967, 0.5602], ["O", 0.0868, 0.224, 0.7333], ["O", 0.3321, 0.8266, 0.5069], ["La", 0.8301, 0.4855, 0.2762], ["O", 0.9489, 0.8524, 0.5773], ["O", 0.3127, 0.2918, 0.8096], ["O", 0.8946, 0.1923, 0.6173], ["O", 0.6687, 0.5294, 0.1511], ["O", 0.3397, 0.4721, 0.0897]]}, "run_times": ["r²SCAN and HSE06 on the channel's crystal in our DFT code (8 atoms): 8 s on 16 vCPUs (Intel Xeon).", "melt, quench and vibrations of the glass with PET-MAD, 6 runs (93 atoms): 639 to 1,946 s each on 4 vCPUs (AMD EPYC, Intel Xeon).", "r²SCAN relaxation of the glass in our DFT code, 6 runs (93 atoms): 213 to 962 s each on 16 vCPUs (AMD EPYC).", "levels of the glass in our DFT code, once with HSE06 and twice with dielectric-dependent PBE0, 6 runs (93 atoms): 287 to 859 s each on 16 vCPUs (AMD EPYC, Intel Xeon).", "melt and quench of the insulator on the channel with PET-MAD, 10 runs (268 atoms): 669 to 3,653 s each on 16 vCPUs (AMD EPYC, Intel Xeon).", "r²SCAN relaxation of the stack in our DFT code, 10 runs (364 atoms): 246 to 548 s each on 16 vCPUs (AMD EPYC, Intel Xeon)."]}